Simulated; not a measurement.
{"formula": "Co6GaB2", "space_group": "Immm", "property": "electric field gradients and quadrupole couplings", "method": {"name": "r²SCAN", "program": "dft", "known_error": "In our tests on 74 crystals, none a known magnet or with a U, 83 quadrupole couplings lay typically 10% from the measured ones, but small ones can be far off, and in four salts with nearly degenerate d orbitals Fe's Mössbauer splittings were mostly 1.6 to 3 times too large."}, "notes": ["The gradients are for atoms at rest. Vzz is the tensor's principal value of largest size. A coupling is the size of eQVzz/h, for the isotope's tabulated quadrupole moment Q (Stone, IAEA, INDC(NDS)-0833, 2021). A site's number counts its element's sites in the structure's order.", "The gradients are those of the magnetic state, whose order, uneven filling of the orbitals or slight distortion can give a site a gradient or an asymmetry that the structure's symmetry forbids. Where it makes a site's atoms differ, the largest is given. An NQR line leaves out the hyperfine field of that order, which would split it.", "The remaining notes are on the crystal's structure and ground state.", "r²SCAN puts the magnetic metals Cr, Fe and Co too low in energy beside many of their compounds, so one that has been made can seem unstable, most of all where that element is among its competing phases.", "r²SCAN can give a metal moments that are too large, or that the real one lacks, and can choose the wrong order."], "values": {"sites": {"Co1": {"Vzz_1e21_V_per_m2": -2.96, "asymmetry": 0.52, "isotope": "59Co", "quadrupole_coupling_size_MHz": 30.0, "highest_NQR_line_MHz": 6.25}, "Co2": {"Vzz_1e21_V_per_m2": 2.99, "asymmetry": 0.13, "isotope": "59Co", "quadrupole_coupling_size_MHz": 30.3, "highest_NQR_line_MHz": 6.49}, "Co3": {"Vzz_1e21_V_per_m2": -2.07, "asymmetry": 0.7, "isotope": "59Co", "quadrupole_coupling_size_MHz": 21.1, "highest_NQR_line_MHz": 4.28}, "Ga1": {"Vzz_1e21_V_per_m2": 1.78, "asymmetry": 0.68, "Vzz_axis": "along b (towards a neighbouring B)", "isotope": "69Ga", "quadrupole_coupling_size_MHz": 7.34, "highest_NQR_line_MHz": 3.94}, "Ga2": {"Vzz_1e21_V_per_m2": -2.25, "asymmetry": 0.03, "Vzz_axis": "along c", "isotope": "69Ga", "quadrupole_coupling_size_MHz": 9.32, "highest_NQR_line_MHz": 4.66}, "B1": {"Vzz_1e21_V_per_m2": 0.7, "asymmetry": 0.71, "isotope": "11B", "quadrupole_coupling_size_MHz": 0.69, "highest_NQR_line_MHz": 0.373}, "B2": {"Vzz_1e21_V_per_m2": 0.25, "asymmetry": 0.49, "isotope": "11B", "quadrupole_coupling_size_MHz": 0.248, "highest_NQR_line_MHz": 0.129}}}, "structure": {"cell": {"a": 6.686, "b": 6.849, "c": 7.565}, "sites": [["Co", "8l", 0, 0.2074, 0.2403], ["Co", "8m", 0.3027, 0, 0.3182], ["Co", "8n", 0.2956, 0.1917, 0], ["Ga", "2a", 0, 0, 0], ["Ga", "2c", 0.5, 0.5, 0], ["B", "4g", 0, 0.3532, 0], ["B", "4j", 0.5, 0, 0.1179]], "relaxed_in": "r²SCAN", "starting_structure": "a calculated one from the Alexandria database"}, "ground_state": {"method": "r²SCAN", "program": "dft", "energy_above_hull_meV_per_atom": 75, "magnetic_order": "ferromagnetic"}, "notes_on_the_results": {"notes": ["By Löwdin's projections, Ga1's p orbital along the axis of Vzz holds 0.76 electrons, and the two across it 0.94 each on average; Ga2's p orbital along the axis of Vzz holds 0.97 electrons, and the two across it 0.93 each on average. These counts move charge from anions to cations, so they compare only between sites with like neighbours, and to about 0.03 electron. In our tests an imbalance of under 0.2 electron followed the gradient poorly.", "At Co1, Co2, Co3, B1 and B2, a coarser mesh of k-points may change the gradient by up to a quarter, or by 0.04 × 10²¹ V/m² where it is small."]}, "run_times": {"this_property": ["r²SCAN single point with electric field gradients, 2 runs (18 atoms, spin-polarised): 69 s (8×8×8 k-mesh) and 3.2 min (11×11×11 k-mesh) on 16 vCPUs (AMD EPYC).", "r²SCAN single point (18 atoms, 8×8×8 k-mesh, spin-polarised): 54 s on 16 vCPUs (AMD EPYC).", "Together these used 84 vCPU-minutes."]}}